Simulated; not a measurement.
{"property": "cleavage", "host": "Pt3Ti", "host_structure": "L1₂", "plane": "(1 0 0)", "series": ["The cleavage of L1₂ Pt3Ti", "The cleavage of L1₂ crystals on (1 0 0)"], "definition": "The work of separation is the energy to part the crystal at a cut, per unit area, and so is the sum of the two new faces' energies. The rigid one moves the two sides apart with no atom relaxed, and the traction is its slope with the opening. The cut is the one with the lowest relaxed work that was found in the plane's own cell, and the lowest work also counts any wider cell that was searched. Griffith's toughness is the stress intensity at which a sharp mode-I crack on this plane releases the lowest work, by anisotropic elasticity in plane strain. It is given as a range over the directions of the crack's front. It leaves out lattice trapping and plastic flow, so a ductile metal's real toughness is far higher. The z axis is the plane's normal, so a slab's upper face is (1 0 0).", "method": "r²SCAN in VASP 6.6.1 (a patched build), on 16 atoms that are 15.7 Å thick, in a cell of 3.92 × 3.92 Å, with about 12.5 Å of vacuum once they're apart. The learned potential PET-MAD ranked 3 cuts of the plane's own cell, and searched the lowest for other forms, in 94 relaxations from shakes and bursts of heat. It searched 2 doubled cells and the 2×2 one likewise, for reconstructions and stepped cuts, in 1588 more. r²SCAN then relaxed the starts that are listed, and every value and structure here is DFT's. No atom was added or removed, and a reconstruction of a longer period would be missed. Proposed forms in which a layer peels off were left out, since in a metastable crystal they begin another phase. So were clean faces on which the search's heat or hard shakes had put an atom on another element's site, or sunk one metal below another, which takes diffusion. The slab's middle, with 4 of its atoms, was held as in the crystal. The rest was relaxed on 64 k-points, and the energy is on 144 k-points, with Methfessel–Paxton smearing of 0.2 eV and, where its faces differ, a dipole correction. A relaxation had that only if the slab has a gap and its two vacuum levels differ by over 1 eV. The closed cell has the same points in the plane, and its cut was opened by lengthening its third vector, with fewer points along that as it opens, which can move the curve's tail by up to 3% of the work. All values are from plane waves to 600 eV and the PAW datasets Pt_sv_GW and Ti_sv_GW. Stresses were corrected for the basis's Pulay stress. Moments, parallel on each face, were tried on any d elements among the atoms that lose bonds. A magnetic state is given if it's over 4 meV lower, so where moments are just setting in, a traction can be too high by a few per cent of the peak. PBEsol, RPBE and r²SCAN+rVV10 repeated the key energies, and the traction at r²SCAN's peak, as single points on its structures, strained to their own lattices, but for r²SCAN+rVV10, which is on r²SCAN's. The other functionals had the starting moments of r²SCAN's magnetic states, and tried no others. Bader's charges are from critic2. Neighbours are listed out to 3.38 Å, or to 1.22 times the nearest one's distance if that is more, and gaps are those on the k-mesh. There is no spin–orbit coupling, zero-point motion or temperature.", "known_errors": "The main method missed its check against published measurements, most of them taken from abstracts or at second hand: Griffith's toughness was off by 64% (1.3 MPa√m) at the median of 12 measured planes of metallic crystals, and too low in 9, as plastic flow adds to the real one, and the order was right in 60% of the pairs whose measurements differ by over 30%. The plane of lowest toughness was one that is seen to cleave most readily in 36 of 47 crystals. In a sample of planes, a finer k-mesh or a thicker slab moved the work by under 1%, but by 3% where a face reconstructs deeply. Single points in a second code, our DFT code, on the same structures gave most works within 2%, and all within about 4%. With dispersion a slab still attracts its images: twice the vacuum raised such functionals' works by up to 0.013 J/m², which is 3% of a layered crystal's. A harder search of the wider cells was then added wherever a wider form competes, except in metallic elements, but such a plane may have a still lower one. The traction is that of the cut of the lowest rigid work, and on the learned potential another cut's peak is over 10% lower in 4% of planes.", "rigid_work_of_separation_J_per_m2": {"r2SCAN": 4.94, "PBEsol": 5.24, "RPBE": 4.03, "r2SCAN+rVV10": 5.67}, "relaxed_work_of_separation_J_per_m2": {"r2SCAN": 4.66, "PBEsol": 4.98, "RPBE": 3.8, "r2SCAN+rVV10": 5.38}, "agreement_on_the_lowest_work": "The methods span 1.58 J/m², or 34% of their mean size.", "peak_traction_GPa": {"r2SCAN": 34.8, "PBEsol": 36.8, "RPBE": 29.8, "r2SCAN+rVV10": 36.9}, "agreement_on_the_traction": "The methods span 7.1 GPa, or 21% of their mean size.", "opening_at_the_peak_r2SCAN_ang": 0.6, "Griffith_toughness_r2SCAN_MPa_sqrt_m": [1.23, 1.25], "stiffness_along_the_normal_r2SCAN_GPa": 376, "cut": {"bonds_broken_in_the_cell": "4 Pt–Ti of 2.77 Å, 4 Pt–Pt of 2.77 Å", "outermost_atoms": "1 Pt + 1 Ti on the upper face and 2 Pt on the lower", "gap_between_its_atomic_planes_ang": 1.96, "bonds_broken_per_nm2": 52.0, "rigid_work_per_broken_bond_r2SCAN_eV": 0.59}, "perfect_crystal_r2SCAN": {"space_group": "Pm-3m (221)", "conventional_cell_to_which_the_indices_refer": {"a_ang": 3.921}, "atoms": [{"element": "Pt", "neighbours_ang": "8 Pt at 2.772, 4 Ti at 2.772", "bader_charge_e": -0.56}, {"element": "Ti", "neighbours_ang": "12 Pt at 2.772", "bader_charge_e": 1.68}]}, "rigid_opening_r2SCAN": {"columns": ["opening_ang", "energy_J_per_m2", "traction_GPa"], "rows": ["0 | 0.0 | 0.05", "0.15 | 0.146 | 17.9", "0.3 | 0.504 | 28.5", "0.45 | 0.978 | 33.6", "0.6 | 1.497 | 34.8", "0.8 | 2.179 | 32.6", "1.05 | 2.925 | 26.7", "1.4 | 3.701 | 17.5", "1.9 | 4.338 | 8.78", "2.6 | 4.729 | 3.12", "3.6 | 4.894 | 0.67", "apart | 4.936 | –"]}, "starts_on_the_coarser_mesh_r2SCAN": [{"start": "the rigid cut", "work_J_per_m2": 4.66, "ended": "as the one given"}, {"start": "the rigid cut", "cut": {"bonds_broken_in_the_cell": "8 Pt–Pt of 2.77 Å, 4 Pt–Ti of 2.77 Å", "outermost_atoms": "1 Pt on both faces", "shape": "it shares one atomic plane's atoms between the sides"}, "work_J_per_m2": 5.55}, {"start": "the potential's lowest", "cut": {"bonds_broken_in_the_cell": "8 Pt–Pt of 2.77 Å, 4 Pt–Ti of 2.77 Å", "outermost_atoms": "1 Pt on both faces", "shape": "it shares one atomic plane's atoms between the sides"}, "work_J_per_m2": 5.51}, {"start": "a shake of the best", "work_J_per_m2": 4.66}], "relaxed_slab_r2SCAN": {"work_function_eV": {"upper_face": 4.93, "lower_face": 5.04}, "outermost_atoms_of_the_upper_face": [{"element": "Ti", "depth_ang": 0.0, "moved_outwards_ang": 0.0, "moved_sideways_ang": 0.0, "neighbours_ang": "8 Pt at 2.772", "bader_charge_e": 1.55}, {"element": "Pt", "depth_ang": 0.05, "moved_outwards_ang": -0.05, "moved_sideways_ang": 0.0, "neighbours_ang": "4 Pt at 2.739, 4 Ti at 2.773", "bader_charge_e": -1.02}, {"element": "Pt", "depth_ang": 1.96, "moved_outwards_ang": 0.0, "moved_sideways_ang": 0.0, "neighbours_ang": "2 Pt at 2.739, 4 Ti at 2.775, 6 Pt at 2.774", "bader_charge_e": -0.55}], "outermost_atoms_of_the_lower_face": [{"element": "Pt", "depth_ang": 0.0, "moved_outwards_ang": -0.11, "moved_sideways_ang": 0.0, "neighbours_ang": "2 Ti at 2.607, 2 Pt at 2.725, 4 Pt at 2.772", "bader_charge_e": -0.39}, {"element": "Ti", "depth_ang": 1.72, "moved_outwards_ang": 0.13, "moved_sideways_ang": 0.0, "neighbours_ang": "4 Pt at 2.607, 4 Pt at 2.778, 4 Pt at 2.894", "bader_charge_e": 1.69}, {"element": "Pt", "depth_ang": 1.89, "moved_outwards_ang": -0.04, "moved_sideways_ang": 0.0, "neighbours_ang": "4 Pt at 2.725, 4 Pt at 2.769, 4 Ti at 2.778", "bader_charge_e": -0.45}], "structure": {"cell_ang": [[3.921, 0.0, 0.0], [0.0, 3.921, 0.0], [0.0, 0.0, 26.2]], "atoms_ang": ["Pt 0.000 -1.960 6.360", "Pt -1.960 0.000 6.360", "Pt -1.960 -1.960 8.253", "Ti 0.000 0.000 8.079", "Pt 0.000 -1.960 10.208", "Pt -1.960 0.000 10.208", "Pt -1.960 -1.960 12.131", "Ti 0.000 0.000 12.131", "Pt 0.000 -1.960 14.091", "Pt -1.960 0.000 14.091", "Pt -1.960 -1.960 16.046", "Ti 0.000 0.000 16.044", "Pt 0.000 -1.960 18.013", "Pt -1.960 0.000 18.013", "Pt -1.960 -1.960 19.926", "Ti 0.000 0.000 19.972"]}}, "run_times": ["r²SCAN relaxation of the crystal, in VASP (4 atoms): 459 s on 16 vCPUs (AMD EPYC).", "a search of cuts and their faces on the learned potential PET-MAD, 2 runs (16 atoms): 165 to 222 s each on 16 vCPUs (AMD EPYC, Intel Xeon).", "r²SCAN relaxation of a slab, in VASP, 3 runs (16 atoms): 1,917 to 2,556 s each on 16 vCPUs (AMD EPYC, Intel Xeon).", "r²SCAN trial of moments, in VASP (16 atoms): 1,536 s on 16 vCPUs (AMD EPYC).", "r²SCAN relaxation of a slab, from a shake, in VASP (16 atoms): 3,159 s on 16 vCPUs (Intel Xeon).", "r²SCAN single point of a slab, in VASP, 4 runs (16 atoms): 390 to 5,066 s each on 16 vCPUs (AMD EPYC).", "r²SCAN single point of the closed cell, in VASP (16 atoms): 856 s on 16 vCPUs (AMD EPYC).", "r²SCAN single point of a partly opened cut, in VASP, 10 runs (16 atoms): 738 to 1,964 s each on 16 vCPUs (AMD EPYC, Intel Xeon).", "PBEsol relaxation of the crystal, in VASP (4 atoms): 91 s on 16 vCPUs (AMD EPYC).", "PBEsol single point of the closed cell, in VASP (16 atoms): 458 s on 16 vCPUs (AMD EPYC).", "PBEsol single point of a slab, in VASP, 2 runs (16 atoms): 771 to 893 s each on 16 vCPUs (AMD EPYC).", "PBEsol single point of a partly opened cut, in VASP (16 atoms): 523 s on 16 vCPUs (AMD EPYC).", "RPBE relaxation of the crystal, in VASP (4 atoms): 61 s on 16 vCPUs (Intel Xeon).", "RPBE single point of the closed cell, in VASP (16 atoms): 710 s on 16 vCPUs (AMD EPYC).", "RPBE single point of a slab, in VASP, 2 runs (16 atoms): 970 to 1,500 s each on 16 vCPUs (AMD EPYC).", "RPBE single point of a partly opened cut, in VASP (16 atoms): 863 s on 16 vCPUs (AMD EPYC).", "r²SCAN+rVV10 single point of the closed cell, in VASP (16 atoms): 649 s on 16 vCPUs (AMD EPYC).", "r²SCAN+rVV10 single point of a slab, in VASP, 2 runs (16 atoms): 1,173 to 1,814 s each on 16 vCPUs (AMD EPYC).", "r²SCAN+rVV10 single point of a partly opened cut, in VASP (16 atoms): 939 s on 16 vCPUs (AMD EPYC).", "a search of faces in a wider cell on the learned potential PET-MAD, 12 runs (32 to 64 atoms): 489 to 6,220 s each on 16 vCPUs (AMD EPYC).", "r²SCAN phonons and stiffness of the unstrained crystal, in VASP (32 atoms): 5,452 s on 32 vCPUs (AMD EPYC)."]}